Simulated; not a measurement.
{"formula": "WS2", "space_group": "P6_3/mmc", "property": "core-level binding energy in X-ray photoemission", "of": {"line": "W 4f7/2"}, "method": {"name": "HSE06 without the valence electrons' spin–orbit coupling, with a core electron taken out of one atom in a supercell of 54 atoms, and the valence electrons relaxed (ΔSCF)", "program": "dft", "known_error": "In our tests without moments, this calculation in HSE06 put 15 measured lines of elements past Ti too low by 0.4 to 2.8 eV, so only differences between one element's crystals should be set against measurements."}, "notes": ["The hole leaves the supercell charged. The DFT code adds 0.15 eV for its periodic images, with the electrons' permittivity of 5.4 to 13.3 that it gives in r²SCAN.", "Counted from the valence band's top, an energy tells as much of that top as of the atom's charge, and a spectrum that is counted from the Fermi level would lie higher.", "The energies are the calculation's own, with no measured line to set their scale. In the supercell, the DFT code's search for a lower state of the electrons was off. Satellites, vibrations and surfaces are left out.", "The remaining notes are on the crystal's structure and ground state.", "The gap in r²SCAN+rVV10 is typically 20 to 30% too narrow, by our tests."], "structure": {"cell": {"a": 3.17, "c": 12.492}, "sites": [["W", "2c", "1/3", "2/3", 0.25], ["S", "4f", "1/3", "2/3", 0.6249]], "relaxed_in": "r²SCAN+rVV10", "starting_structure": "a measured one from the Crystallography Open Database"}, "values": {"binding_energy_from_the_valence_band_top_eV": 32.31, "counted_from": "the valence band's top"}, "ground_state": {"method": "r²SCAN+rVV10", "program": "dft", "energy_above_hull_meV_per_atom": 0, "magnetic_order": "none"}, "notes_on_the_results": {"notes": ["The same calculation in plain r²SCAN gives 33.07 eV. Part of that difference is the core's own, and alike in all of the element's crystals."]}, "run_times": {"this_property": ["HSE06 single point (6 atoms, 162 k-points): 11 s on 16 vCPUs (AMD EPYC).", "r²SCAN DFPT permittivity and Born charges with their ground state (6 atoms, 363 k-points, 363-point k-mesh for the density and further k-points of its own for the field's response): 8 s on 16 vCPUs (AMD EPYC).", "pydefect, image-charge correction: 2 s on 4 vCPUs (AMD EPYC).", "HSE06 ΔSCF core-level binding energy from a ground state and a spin-polarised core-hole run (54 atoms, 18 k-points): 16 min on 32 vCPUs (AMD EPYC).", "r²SCAN+rVV10 single point (6 atoms, 162 k-points): 4 s on 4 vCPUs (AMD EPYC).", "r²SCAN single point (6 atoms, 162 k-points): 4 s on 4 vCPUs (AMD EPYC).", "r²SCAN ΔSCF core-level binding energy from a ground state and a spin-polarised core-hole run (54 atoms, 18 k-points): 84 s on 16 vCPUs (AMD EPYC).", "Together these used 9.0 vCPU-hours."]}}